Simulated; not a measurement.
{"subject": "Diffusion of one W adatom on Mo(110) with Zr in a quarter of its top layer", "series": ["Adatoms on Mo(110) with Zr in a quarter of its top layer, in which the adatom changes", "W adatoms on Mo(110), with a solute in a quarter of its top layer, in which the solute changes"], "substrate": "The cell has Mo₆₀Zr₄ and one adatom, in 10.89 × 10.89 Å at 109°, and is 22.2 Å high. It was cut from the bcc crystal (a = 3.143 Å in r²SCAN+rVV10), with close-packed rows along x, and its lowest 32 atoms are held. The added element's arrangement is a chosen model, p(2×2), and wasn't compared with others, such as mixed, clustered or misfitted ones. The clean slab was relaxed in each semilocal method, also from one random shake, which found nothing lower by over 0.02 eV. No other reconstruction was tried, whatever the real face does.", "method": {"r²SCAN+rVV10": "Plane-wave PAW in the DFT code, with a cutoff of 450 eV (the middle of a smooth one), 3 × 3 k-points centred on Γ, Gaussian smearing of 0.15 eV extrapolated to zero, and a dipole correction. Spin is collinear, with a free moment. Each site and saddle is converged to 0.03 eV/Å on DFT's own forces, and each saddle's DFT curvature along its path is negative or nearly zero, unless a doubt says otherwise. Forces had an SCF tolerance of 1e-6 eV an atom, which is looser than the default. Each energy had the default, and the program's search for lower electronic states.", "PBEsol": "Converged in the same way at its own lattice constant (-0.4%), with a cutoff of 420 eV. Its points began at r²SCAN+rVV10's, and it had no search of its own for other sites or paths.", "RPBE": "Converged in the same way at its own lattice constant (+1.0%), with a cutoff of 420 eV. Its points began at r²SCAN+rVV10's, and it had no search of its own for other sites or paths.", "search": "The learned potential PET-MAD-S v1.6.0 and then PET-OMAD-S v1.0.0, corrected to this case's 17 r²SCAN+rVV10 points, proposed the structures. From 14 unlike places it found 1 site and traced 3 paths between sites, and 2 exchanges with one surface atom, of which DFT followed the lowest if it came within about 0.6 eV of the hops. Every energy here is DFT's, but which sites a saddle joins, and the stability of each point in other directions, rest on that corrected potential. An exchange that DFT didn't follow can still end far below the adatom's lowest site.", "left_out": "The energies have no zero-point or thermal part, and no spin–orbit coupling. The cell is neutral, and the surface has no defects but those named."}, "known_errors": ["No measurement on a strained, capped, alloyed or partly covered metal was compared. Against 87 measured barriers on flat faces, mostly of metals, r²SCAN+rVV10's median error is 26% (0.08 eV), more often too high than too low, which misses our mark of 20%. Between cases that share an adatom or a substrate and differ by over 0.1 eV, it has the right order in 169 of 186 pairs, with a mean error of 47% of the mean difference. The measurements have errors too, and those of different laboratories sometimes differ severalfold. On the 67 that all three have, the median errors are 25% in r²SCAN+rVV10, 26% in PBEsol and 19% in RPBE.", "Against 26 measured adsorption energies of metal atoms, nearly all on metals, r²SCAN+rVV10's median error is 26% (0.53 eV; always guessing the measured median gives 15%), and it binds too strongly in 21. That misses our mark of 10%.", "A harder search from other starts, begun on another potential, was made for 24 random cases of this sort. It changed none of 31 barriers by over 0.03 eV, and 2 more had a value in only one of the searches. Rearranged structures are only met by chance, and it met one over 0.1 eV below the usual search's lowest in 1 of those cases. In one its lowest site was 1.6 eV (20%) higher.", "In 15 random cases on flat metals, two more layers with a finer k-mesh and more vacuum changed barriers by a mean of 0.01 eV (2% of their mean size) and at most 0.03 eV, and adsorption energies by a mean of 0.04 eV (1% or less of their mean size) and at most 0.14 eV. In 1 case the larger cell gave no barrier. In one more the two cells' lowest sites were unlike structures, 2.8 eV apart.", "In 11 random cases on flat metals, a wider cell changed barriers by a mean of 0.01 eV (3% of their mean size) and at most 0.07 eV, and adsorption energies by a mean of 0.04 eV (1% of their mean size) and at most 0.11 eV. In one more the two cells' lowest sites were unlike structures, 1.1 eV apart."], "meanings": "An adsorption energy is from the clean slab and the free atom, and is negative where the atom binds. A barrier for hopping is the highest saddle on the lowest route that was found from the adatom's lowest site to a copy of it, less that site's energy. A structure counts as rearranged, and not as a site, if an atom of the slab has left its place, or if the adatom lies over 2 Å below where it would touch the slab from above (by covalent radii).", "energies_eV": {"barrier for hopping, in the easiest direction": {"r²SCAN+rVV10": 2.188, "PBEsol": 2.115, "RPBE": 2.025}, "adsorption energy": {"r²SCAN+rVV10": -6.599, "PBEsol": -7.423, "RPBE": -6.19}}, "agreement_between_methods": ["The barrier for hopping spans 0.163 eV among these 3 methods, or 8% of their mean size.", "The adsorption energy spans 1.233 eV among these 3 methods, or 18% of their mean size.", "They agree on the sign of each energy that more than one of them gives."], "rates_per_second": {"about": "At 25, 100, 250 and 400 °C, for crossing one copy of that saddle from the site that its barrier counts from, by transition-state theory with no tunnelling or recrossing. Every method takes r²SCAN+rVV10's prefactors, which treat the adatom alone, on a held slab, as a quantum harmonic oscillator. The prefactors haven't been checked against measurements, and an error of 0.1 eV in a barrier changes a rate 49-fold at 25 °C and 5.6-fold at 400 °C.", "hopping, in the easiest direction": {"prefactor": "2.9e12, 2.9e12, 2.9e12, 2.9e12 (from vibrations of 2.3, 2.7 and 5.4 THz at the site, and 2.2 and 5.4 THz across the saddle)", "r²SCAN+rVV10": "3.0e-25, 8.2e-18, 2.4e-9, 1.2e-4", "PBEsol": "5.2e-24, 7.9e-17, 1.2e-8, 4.2e-4", "RPBE": "1.7e-22, 1.3e-15, 9.0e-8, 2.0e-3", "fastest_over_slowest": "5.7e2, 1.6e2, 37, 17"}}, "routes_in_r²SCAN+rVV10": {"barrier for hopping, in the easiest direction": "Routes of this height span the whole plane. On the corrected potential one of them has 2 moves, of 3.3 and 3.4 Å, and advances by (-1.8, 5.1) Å."}, "sites_and_saddles_in_r²SCAN+rVV10": {"lowest site": {"place": "a threefold site", "nearest_neighbours_A": "2 Mo at 2.45, 1 Mo at 2.50", "height_over_the_clean_slab's_outermost_atom_A": 1.47, "most_displaced_atom_of_the_slab": "Mo, by 0.13 Å", "adatom's_Bader_charge_e": -0.39, "adatom's_Hirshfeld_moment_muB": 0.0, "change_in_the_work_function_eV": -0.28, "atoms_around_the_adatom_A": "W 0.00 0.00 0.00; Mo -0.41 -1.61 -1.80; Mo 1.38 0.93 -1.80; Mo -1.43 1.01 -1.79; Zr 2.30 -1.63 -1.41; Zr -3.14 -1.60 -1.45; Zr 0.46 3.50 -1.45; Mo 0.51 -0.36 -3.96"}, "saddle of the hop": {"energy_over_the_lowest_site_eV": 2.188, "place": "0.7 Å from the site atop an atom", "nearest_neighbours_A": "1 Mo at 2.23, 1 Zr at 2.69", "height_over_the_clean_slab's_outermost_atom_A": 1.61, "most_displaced_atom_of_the_slab": "Mo, by 0.15 Å", "adatom's_Bader_charge_e": -0.4, "adatom's_Hirshfeld_moment_muB": 0.0, "change_in_the_work_function_eV": -0.16, "adatom's_rough_share_of_the_motion_along_the_path": 0.88, "atoms_around_the_adatom_A": "W 0.00 0.00 0.00; Mo -0.75 0.06 -2.10; Zr 2.13 0.07 -1.65; Mo 0.23 -2.45 -1.87; Mo 1.09 2.56 -1.87; Mo -1.61 2.64 -1.94; Zr -3.43 0.06 -1.56; Mo -2.49 -2.51 -1.99"}}, "clean_surface": {"work_function_eV": {"r²SCAN+rVV10": 4.43, "PBEsol": 4.38, "RPBE": 4.12}, "top_layer's_d_band_centre_from_the_Fermi_level_eV": {"r²SCAN+rVV10": {"Mo": -0.04, "Zr": 1.48}}}, "free_atom": {"moment_muB": {"r²SCAN+rVV10": 6.0, "PBEsol": 6.0, "RPBE": 6.0}, "note": "Each is that method's lowest state, while the real atom has 4 unpaired electrons (by ASE's table)."}, "run_times": ["r²SCAN+rVV10 relaxation of a bulk metal in the DFT code (1 atoms): 9 s on 8 vCPUs (AMD EPYC).", "r²SCAN+rVV10 relaxation of a clean slab (64 atoms): 456 s on 16 vCPUs (AMD EPYC).", "search for sites and paths on the learned potential PET-MAD-S v1.6.0 (65 atoms): 206 s on 8 vCPUs (Intel Xeon).", "r²SCAN+rVV10 single points that steer the search in the DFT code, 6 runs (65 atoms): 18 to 24 s each on one H100.", "search for sites and paths on the learned potential PET-OMAD-S v1.0.0, corrected to the DFT points so far, 2 runs (65 atoms): 133 to 321 s each on 8 vCPUs (AMD EPYC, Intel Xeon).", "r²SCAN+rVV10 points that settle a minimum, and its search for lower states, in the DFT code (65 atoms): 40 s on one H100.", "r²SCAN+rVV10 points that settle a saddle, and its search for lower states, in the DFT code (65 atoms): 70 s on one H100.", "r²SCAN+rVV10 single point of a clean slab, with the search for lower states, in the DFT code (64 atoms): 396 s on 16 vCPUs (AMD EPYC).", "r²SCAN+rVV10 states of a free atom in the DFT code (1 atoms): 31 s on 8 vCPUs (AMD EPYC).", "r²SCAN+rVV10 single points for the adatom's vibrations in the DFT code, 2 runs (65 atoms): 22 to 24 s each on one H100.", "PBEsol relaxation of a bulk metal in the DFT code (1 atoms): 7 s on 8 vCPUs (AMD EPYC).", "PBEsol relaxation of a clean slab, 2 runs (64 atoms): 41 to 351 s each on 16 vCPUs (Intel Xeon).", "PBEsol single point of a clean slab, with the search for lower states, in the DFT code (64 atoms): 297 s on 16 vCPUs (Intel Xeon).", "PBEsol states of a free atom in the DFT code (1 atoms): 13 s on 8 vCPUs (AMD EPYC).", "PBEsol points that settle a minimum, and its search for lower states, in the DFT code (65 atoms): 39 s on one H100.", "PBEsol points that settle a saddle, and its search for lower states, in the DFT code (65 atoms): 42 s on one H100.", "RPBE relaxation of a bulk metal in the DFT code (1 atoms): 7 s on 8 vCPUs (AMD EPYC).", "RPBE relaxation of a clean slab, 2 runs (64 atoms): 23 to 224 s each on 16 vCPUs (AMD EPYC).", "RPBE single point of a clean slab, with the search for lower states, in the DFT code (64 atoms): 213 s on 16 vCPUs (AMD EPYC).", "RPBE states of a free atom in the DFT code (1 atoms): 13 s on 8 vCPUs (AMD EPYC).", "RPBE points that settle a minimum, and its search for lower states, in the DFT code (65 atoms): 36 s on one H100.", "RPBE points that settle a saddle, and its search for lower states, in the DFT code (65 atoms): 36 s on one H100."]}